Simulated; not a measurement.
{"formula": "LaIr2In5", "space_group": "Immm", "property": "electric field gradients and quadrupole couplings", "method": {"name": "r²SCAN", "program": "dft", "known_error": "These runs use's own PAW data, which differ from the ground state's."}, "notes": ["The gradients are for atoms at rest. Vzz is the tensor's principal value of largest size. A coupling is the size of eQVzz/h, for the isotope's tabulated quadrupole moment Q (Stone, IAEA, INDC(NDS)-0833, 2021). A site's number counts its element's sites in the structure's order.", "Spin–orbit coupling is left out, which can move the gradients at and beside Ir and In. In our tests it moved some heavy elements' by next to nothing, and Bi's in Bi₂Se₃ by over half.", "At La, In1 and In2, a coarser mesh of k-points may change the gradient by up to a quarter, or by 0.04 × 10²¹ V/m² where it is small."], "values": {"sites": {"La": {"Vzz_1e21_V_per_m2": 19.5, "asymmetry": 0.37, "isotope": "139La", "quadrupole_coupling_size_MHz": 97.1, "highest_NQR_line_MHz": 20.5}, "Ir": {"Vzz_1e21_V_per_m2": 7.66, "asymmetry": 0.01, "Vzz_axis": "along a", "isotope": "191Ir", "quadrupole_coupling_size_MHz": 151, "highest_NQR_line_MHz": 75.5}, "In1": {"Vzz_1e21_V_per_m2": -25.2, "asymmetry": 0.04, "isotope": "115In", "quadrupole_coupling_size_MHz": 470, "highest_NQR_line_MHz": 78.4}, "In2": {"Vzz_1e21_V_per_m2": -8.86, "asymmetry": 0.6, "isotope": "115In", "quadrupole_coupling_size_MHz": 165, "highest_NQR_line_MHz": 26.8}}}, "structure": {"cell": {"a": 4.252, "b": 8.216, "c": 10.358}, "sites": [["La", "2a", 0, 0, 0], ["Ir", "4j", 0.5, 0, 0.2446], ["In", "2d", 0.5, 0, 0.5], ["In", "8l", 0, 0.192, 0.3443]], "relaxed_in": "r²SCAN", "starting_structure": "a calculated one from the Alexandria database"}, "ground_state": {"method": "r²SCAN", "program": "dft", "energy_above_hull_meV_per_atom": 42, "magnetic_order": "none"}, "notes_on_the_results": {"notes": ["By Löwdin's projections in the DFT code, Ir's d orbitals hold 8.25 electrons, and dxy + dx²−y² − (dxz + dyz)/2 − dz² is −0.05, with z along the axis of Vzz. These counts move charge from anions to cations, so they compare only between sites with like neighbours, and to about 0.03 electron. A positive imbalance makes Vzz more positive, but uneven p orbitals, which aren't counted, often outweigh it.", "The gradient at Ir is less sure than the known error says."]}, "run_times": {"this_property": ["r²SCAN single point with electric field gradients (8 atoms, 2,304 k-points): 3.6 min on 4 vCPUs (Intel Xeon).", "r²SCAN single point with electric field gradients on a coarser k-mesh as a check (8 atoms, 1,080 k-points): 84 s on 4 vCPUs (Intel Xeon).", "r²SCAN single point (8 atoms, 540 k-points): 26 s on 4 vCPUs (AMD EPYC).", "Together these used 22 vCPU-minutes."]}}